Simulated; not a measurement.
{"formula": "Cu2MgO3", "space_group": "Pmmn", "property": "core-level shift in X-ray photoemission", "of": {"line": "Mg 2p", "reference": "magnesium, in space group 194"}, "method": {"name": "r²SCAN without spin–orbit coupling, with a core electron taken out of one atom in a supercell of 96 atoms, and the valence electrons relaxed (ΔSCF). Our own script subtracts the reference crystal's result", "program": "VASP 6.6.1, with our DFT code and pydefect 0.10.1 for a charged supercell's images", "known_error": "Our only tests on magnets were ten lines of Fe, Co, Ni, NiO, Co₃Sn₂S₂, CuBi₂O₄ and VN (to which r²SCAN gives moments), of which divalent Cu's lay 1.5 eV below the measured one, and the others from 0.7 below to 0.4 above, while in ionic oxides without moments most lines were about 1 eV too high."}, "notes": ["The hole leaves the supercell charged. The screening part includes a correction of +0.30 eV for its periodic images, with the electrons' permittivity of 4.7 to 11.3 that our DFT code gives in PBEsol+U.", "Where Mg is bonded to oxygen or fluorine, as here, its line is less sure than usual. In our tests on oxides, a second code's shifts differed from VASP's by 0.3 to 0.5 eV.", "Counted from the valence band's top, as the known error's measurements of such crystals are too, a shift tells as much of that top as of the atom's charge. Counted from the Fermi level, as most spectra are, the line would lie higher by up to that top's real distance from the conduction band. The top is r²SCAN's, whose error differs between kinds of state, so a small shift between two crystals with unlike tops may be the functional's.", "A positive shift is a higher binding energy than the reference's. The initial-state part is from the level's depth in the ground state, and the screening part is positive where the hole is screened less well than in the reference. Satellites, vibrations and surfaces are left out.", "The level's depth is from the crystal's own cell, and the screening part from two runs of the supercell with the same settings, with the hole and without. There the hole's atom is a species of its own, and the others may have softer PAW files.", "The reference was calculated at its measured structure.", "The remaining notes are on the crystal's structure and ground state.", "r²SCAN can choose the wrong magnetic order, or give one to a crystal that really has none."], "caution": "The crystal's structure or ground state is in some doubt; see the notes after the results.", "values": {"binding_energy_from_the_valence_band_top_eV": 48.52, "binding_energy_shift_eV": -0.98, "initial_state_part_eV": -2.77, "screening_part_eV": 1.79, "counted_from": "the valence band's top", "reference_counted_from": "the Fermi level"}, "structure": {"origin_choice": 2, "cell": {"a": 4.001, "b": 9.383, "c": 3.184}, "sites": [["Cu", "4e", 0.25, 0.5868, 0.1646], ["Mg", "2a", 0.25, 0.25, 0.3815], ["O", "2b", 0.25, 0.75, 0.5233], ["O", "4e", 0.25, 0.097, 0.8897]], "relaxed_in": "r²SCAN", "starting_structure": "a measured one from the Crystallography Open Database"}, "ground_state": {"method": "r²SCAN", "program": "our DFT code", "energy_above_hull_meV_per_atom": 35, "magnetic_order": "antiferromagnetic"}, "notes_on_the_results": {"notes": ["The spins were started in the crystal's antiferromagnetic order. The reference, magnesium, is calculated with no moments allowed, so any shift includes what the moments themselves do.", "The remaining notes are on the crystal's structure and ground state.", "Without a U, the gap in r²SCAN of a compound with moments on an open d shell can be several times too narrow."]}, "run_times": {"this_property": ["Our DFT code, PBEsol+U DFPT permittivity and Born charges with their ground state (24 atoms, 80 k-points, 640-point k-mesh for the field's response in a reduced basis, spin-polarised): 7.9 min on 32 vCPUs (AMD EPYC).", "pydefect, image-charge correction: 2 s on 4 vCPUs (AMD EPYC).", "Its runs, timed or not, include those on its reference."]}}